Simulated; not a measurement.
{"formula": "Ru4Ga3Ge", "space_group": "Pmmm", "property": "Mössbauer parameters", "of": {"nucleus": "99Ru"}, "method": {"name": "r²SCAN", "program": "dft", "known_error": "In our tests its isomer shifts missed 11 measured ones by 0.06 mm/s on average, of a range of 1.9."}, "notes": ["The parameters are for atoms at rest. Velocities are for the γ ray of 89.4 keV. The coupling is eQVzz, for the excited level's tabulated quadrupole moment Q of +231 mb (Stone, IAEA, INDC(NDS)-0833, 2021). A site's number counts its element's sites in the structure's order.", "The isomer shift is against Ru metal, from the density at the nucleus by a straight line that is fitted to the measured shifts of 11 sites. Four of those are complex ions, which we calculated in salts of our own choice. We haven't compared this nucleus's calculated couplings with measured ones.", "Where the asymmetry is near 1, the signs and Vzz's axis say little."], "structure": {"cell": {"a": 3, "b": 4.242, "c": 8.482}, "sites": [["Ru", "1a", 0, 0, 0], ["Ru", "1c", 0, 0, 0.5], ["Ru", "2r", 0, 0.5, 0.258], ["Ga", "1f", 0.5, 0.5, 0], ["Ga", "2s", 0.5, 0, 0.2459], ["Ge", "1h", 0.5, 0.5, 0.5]], "relaxed_in": "r²SCAN", "starting_structure": "a calculated one from the Alexandria database"}, "values": {"sites": {"Ru1": {"isomer_shift_mm_per_s": -0.6, "quadrupole_coupling_mm_per_s": -0.12, "Vzz_1e21_V_per_m2": -1.6, "asymmetry": 0.58, "Vzz_axis": "along a"}, "Ru2": {"isomer_shift_mm_per_s": -0.61, "quadrupole_coupling_mm_per_s": -0.12, "Vzz_1e21_V_per_m2": -1.52, "asymmetry": 0.89, "Vzz_axis": "along c"}, "Ru3": {"isomer_shift_mm_per_s": -0.6, "quadrupole_coupling_mm_per_s": -0.09, "Vzz_1e21_V_per_m2": -1.11, "asymmetry": 0.28, "Vzz_axis": "along b"}}, "mean_isomer_shift_mm_per_s": -0.6}, "ground_state": {"method": "r²SCAN", "program": "dft", "energy_above_hull_meV_per_atom": 2, "magnetic_order": "none"}, "notes_on_the_results": {"notes": ["At Ru1, a coarser mesh of k-points changes the quadrupole coupling by 0.01 mm/s.", "By Löwdin's projections, Ru1's d orbitals hold 7.56 electrons, and dxy + dx²−y² − (dxz + dyz)/2 − dz² is 0.00, with z along the axis of Vzz; Ru2's d orbitals hold 7.53 electrons, and dxy + dx²−y² − (dxz + dyz)/2 − dz² is −0.03, with z along the axis of Vzz; Ru3's d orbitals hold 7.54 electrons, and dxy + dx²−y² − (dxz + dyz)/2 − dz² is −0.03, with z along the axis of Vzz. These counts move charge from anions to cations, so they compare only between sites with like neighbours, and to about 0.03 electron. A positive imbalance makes Vzz more positive, but uneven p orbitals, which aren't counted, often outweigh it."]}, "run_times": {"this_property": ["r²SCAN single point with electric field gradients, 2 runs (8 atoms): 16 s (3,528 k-points) and 16 s (1,728 k-points) on 16 vCPUs (AMD EPYC).", "r²SCAN single point (8 atoms, 768 k-points): 29 s on 4 vCPUs (AMD EPYC).", "Together these used 10 vCPU-minutes."]}}